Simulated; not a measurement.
{"material": "Cu(111) on Mo-ended Mo₃Si(110) (A15 structure)", "family": "metal films on silicides and a germanide", "design": {"metal": "Cu(111)", "substrate": "Mo3Si(110):Mo"}, "interface": "Cu(111) on Mo-ended Mo₃Si(110) (A15 structure)", "metal_structure": "fcc", "model": "A clean film on a clean face, at 0 K. It is strained to a common cell with at least six of its atoms to a layer, and never to a smaller one or a multiple of that, even where the two lattices match, so it usually meets the face at many different sites. The work of adhesion is the work to part them, or twice the metal's surface energy if that is less. The contact angle follows from it by the Young–Dupré equation.", "method": "r²SCAN+rVV10 with PAW at 450 eV, in the DFT code. The learned potential PET-MAD searched for the face's reconstruction and the film's placing, and DFT relaxed the lowest that it found, with the ceramic's lower half held and the film's outer layers rigid. There is no dipole correction. Each material's crystal and surface energy, and an insulator's band edges, were calculated once beforehand, and aren't among this design's timed runs.", "check_against_measurements": {"summary": "No measurement of wetting was found for these crystals, so the values are unchecked. On insulating oxides and halides, the same method's changes were 0.73 J/m² off, against 0.84 for predicting none.", "properties": {}}, "warnings": ["This face's ending names its highest atoms, or an ionic crystal's highest cation, which needn't make up its whole outer plane."], "caution": "Some of these results are doubtful; see the notes after them.", "work_of_adhesion_J_per_m2": 3.71, "work_to_part_J_per_m2": 4.25, "work_to_part_before_sides_relax_J_per_m2": 5.52, "work_to_part_by_PET_MAD_J_per_m2": 3.67, "given_back_as_sides_relax_J_per_m2": {"film": 1.15, "ceramic": 0.12}, "contact_angle_degrees": 0, "metal_surface_energy_J_per_m2": 1.85, "ceramic_surface_energy_mean_of_both_faces_J_per_m2": 3.19, "first_layer_above_highest_ceramic_atom_angstrom": 1.6, "first_layer_to_nearest_ceramic_atom": {"Cu–Mo": {"least_angstrom": 2.54, "mean_angstrom": 2.62, "film_atoms": 12, "film_atoms_near_the_least": 12, "near_means_within_angstrom": 0.35}, "Cu–Si": {"least_angstrom": 4.24, "mean_angstrom": 4.56, "film_atoms": 12, "film_atoms_near_the_least": 8, "near_means_within_angstrom": 0.35}}, "in_the_top_angstrom_of_a_cell_of_the_bare_face": "4 Mo", "area_angstrom2": 67.2, "film_principal_strains": [0.0537, -0.0321], "angle_as_laid_between_film_shortest_in_plane_bond_and_face_shortest_repeat_degrees": 0.0, "k_mesh": [5, 2, 1], "crystals": ["Mo₃Si is indexed in Pm-3n, with a = 4.874 Å, as DFT relaxed it. It started from the Crystallography Open Database's entry 1539541, which PET-MAD relaxed first."], "structure_relaxed_by_PET_MAD": {"cell_angstrom": [[0.0, -4.874, 0.0], [13.786, 0.0, 0.0], [0.0, 0.0, 28.208]], "elements": ["Mo", "Mo", "Mo", "Mo", "Mo", "Mo", "Mo", "Mo", "Mo", "Mo", "Mo", "Mo", "Si", "Si", "Si", "Si", "Mo", "Mo", "Mo", "Mo", "Mo", "Mo", "Mo", "Mo", "Mo", "Mo", "Mo", "Mo", "Si", "Si", "Si", "Si", "Mo", "Mo", "Mo", "Mo", "Mo", "Mo", "Mo", "Mo", "Mo", "Mo", "Mo", "Mo", "Si", "Si", "Si", "Si", "Cu", "Cu", "Cu", "Cu", "Cu", "Cu", "Cu", "Cu", "Cu", "Cu", "Cu", "Cu", "Cu", "Cu", "Cu", "Cu", "Cu", "Cu", "Cu", "Cu", "Cu", "Cu", "Cu", "Cu", "Cu", "Cu", "Cu", "Cu", "Cu", "Cu", "Cu", "Cu", "Cu", "Cu", "Cu", "Cu", "Cu", "Cu", "Cu", "Cu", "Cu", "Cu", "Cu", "Cu", "Cu", "Cu", "Cu", "Cu"], "positions_angstrom": [[11.131, -2.456, 14.732], [4.24, -2.423, 14.735], [12.991, -0.015, 14.732], [6.097, 0.02, 14.735], [8.615, -1.22, 13.891], [1.723, -1.22, 13.896], [8.616, -3.658, 13.894], [1.724, -3.658, 13.891], [12.895, -2.444, 13.089], [6.002, -2.43, 13.09], [11.231, -4.882, 13.087], [4.338, -4.869, 13.089], [13.796, -0.002, 12.192], [6.902, 0.005, 12.193], [10.33, -2.439, 12.19], [3.438, -2.433, 12.192], [7.756, -2.436, 11.326], [0.865, -2.438, 11.326], [9.474, -4.875, 11.324], [2.582, -4.874, 11.325], [12.064, -1.221, 10.477], [5.17, -1.217, 10.478], [12.064, -3.659, 10.478], [5.171, -3.654, 10.478], [9.478, -2.437, 9.588], [2.585, -2.437, 9.588], [7.755, 0.0, 9.588], [0.862, 0.0, 9.588], [10.339, -4.874, 8.712], [3.446, -4.874, 8.712], [6.894, -2.437, 8.712], [0.001, -2.437, 8.712], [11.294, -2.437, 7.866], [4.4, -2.437, 7.866], [12.832, -4.874, 7.866], [5.939, -4.874, 7.866], [8.616, -1.219, 7.016], [1.723, -1.219, 7.016], [8.616, -3.656, 7.016], [1.724, -3.656, 7.016], [13.009, -2.438, 6.063], [6.116, -2.438, 6.063], [11.116, 0.0, 6.063], [4.223, 0.0, 6.063], [13.702, -0.001, 5.5], [6.809, -0.001, 5.5], [10.423, -2.437, 5.5], [3.53, -2.437, 5.5], [17.173, -4.862, 15.682], [16.178, -7.309, 16.474], [18.969, -6.042, 16.878], [21.725, -4.868, 16.479], [18.951, -8.481, 16.88], [20.738, -7.295, 15.679], [24.065, -4.89, 15.681], [25.86, -3.703, 16.872], [23.074, -7.307, 16.472], [25.844, -6.138, 16.873], [14.834, -4.871, 16.476], [13.846, -7.33, 15.678], [15.513, -3.661, 18.548], [15.508, -6.096, 18.542], [17.672, -4.805, 18.566], [20.222, -4.782, 18.6], [17.7, -7.239, 18.596], [20.254, -7.22, 18.561], [22.418, -6.08, 18.546], [24.572, -4.937, 18.561], [22.415, -8.518, 18.546], [24.606, -7.374, 18.595], [27.101, -4.956, 18.598], [27.141, -7.393, 18.553], [14.357, -4.29, 20.652], [14.357, -6.727, 20.652], [16.654, -5.508, 20.652], [18.952, -4.29, 20.652], [16.654, -7.945, 20.652], [18.952, -6.727, 20.652], [21.25, -5.508, 20.652], [23.548, -4.29, 20.652], [21.25, -7.945, 20.652], [23.548, -6.727, 20.652], [25.845, -5.508, 20.652], [25.845, -7.945, 20.652], [17.42, -4.29, 22.708], [17.42, -6.727, 22.708], [19.718, -5.508, 22.708], [22.016, -4.29, 22.708], [19.718, -7.945, 22.708], [22.016, -6.727, 22.708], [24.313, -5.508, 22.708], [26.611, -4.29, 22.708], [24.313, -7.945, 22.708], [26.611, -6.727, 22.708], [15.123, -5.508, 22.708], [15.123, -7.945, 22.708]]}, "structure_relaxed_by_DFT": {"cell_angstrom": [[0.0, -4.874, 0.0], [13.786, 0.0, 0.0], [0.0, 0.0, 28.208]], "elements": ["Mo", "Mo", "Mo", "Mo", "Mo", "Mo", "Mo", "Mo", "Mo", "Mo", "Mo", "Mo", "Si", "Si", "Si", "Si", "Mo", "Mo", "Mo", "Mo", "Mo", "Mo", "Mo", "Mo", "Mo", "Mo", "Mo", "Mo", "Si", "Si", "Si", "Si", "Mo", "Mo", "Mo", "Mo", "Mo", "Mo", "Mo", "Mo", "Mo", "Mo", "Mo", "Mo", "Si", "Si", "Si", "Si", "Cu", "Cu", "Cu", "Cu", "Cu", "Cu", "Cu", "Cu", "Cu", "Cu", "Cu", "Cu", "Cu", "Cu", "Cu", "Cu", "Cu", "Cu", "Cu", "Cu", "Cu", "Cu", "Cu", "Cu", "Cu", "Cu", "Cu", "Cu", "Cu", "Cu", "Cu", "Cu", "Cu", "Cu", "Cu", "Cu", "Cu", "Cu", "Cu", "Cu", "Cu", "Cu", "Cu", "Cu", "Cu", "Cu", "Cu", "Cu"], "positions_angstrom": [[11.164, -2.449, 14.678], [4.272, -2.417, 14.682], [12.965, -0.014, 14.675], [6.071, 0.021, 14.68], [8.617, -1.214, 13.837], [1.725, -1.218, 13.839], [8.617, -3.652, 13.839], [1.725, -3.656, 13.837], [12.908, -2.443, 13.059], [6.014, -2.426, 13.061], [11.218, -4.879, 13.06], [4.326, -4.863, 13.062], [13.797, -0.003, 12.162], [6.903, 0.006, 12.164], [10.329, -2.439, 12.163], [3.437, -2.432, 12.164], [7.743, -2.434, 11.292], [0.85, -2.437, 11.292], [9.49, -4.874, 11.292], [2.597, -4.873, 11.292], [12.063, -1.22, 10.457], [5.17, -1.216, 10.457], [12.062, -3.657, 10.456], [5.17, -3.652, 10.457], [9.478, -2.437, 9.588], [2.585, -2.437, 9.588], [7.755, 0.0, 9.588], [0.862, 0.0, 9.588], [10.339, -4.874, 8.712], [3.446, -4.874, 8.712], [6.894, -2.437, 8.712], [0.001, -2.437, 8.712], [11.294, -2.437, 7.866], [4.4, -2.437, 7.866], [12.832, -4.874, 7.866], [5.939, -4.874, 7.866], [8.616, -1.219, 7.016], [1.723, -1.219, 7.016], [8.616, -3.656, 7.016], [1.724, -3.656, 7.016], [13.009, -2.438, 6.063], [6.116, -2.438, 6.063], [11.116, 0.0, 6.063], [4.223, 0.0, 6.063], [13.702, -0.001, 5.5], [6.809, -0.001, 5.5], [10.423, -2.437, 5.5], [3.53, -2.437, 5.5], [17.164, -4.858, 15.653], [16.179, -7.328, 16.387], [18.974, -6.039, 16.815], [21.735, -4.857, 16.389], [18.954, -8.478, 16.816], [20.753, -7.291, 15.648], [24.055, -4.883, 15.65], [25.865, -3.698, 16.805], [23.072, -7.288, 16.385], [25.847, -6.134, 16.805], [14.841, -4.884, 16.386], [13.861, -7.324, 15.645], [15.515, -3.683, 18.461], [15.513, -6.119, 18.458], [17.678, -4.825, 18.471], [20.248, -4.761, 18.504], [17.688, -7.26, 18.501], [20.262, -7.2, 18.47], [22.428, -6.05, 18.463], [24.586, -4.907, 18.469], [22.424, -8.489, 18.46], [24.595, -7.346, 18.498], [27.129, -4.974, 18.498], [27.141, -7.409, 18.466], [14.349, -4.294, 20.549], [14.349, -6.731, 20.549], [16.647, -5.513, 20.549], [18.945, -4.294, 20.549], [16.647, -7.95, 20.549], [18.945, -6.731, 20.549], [21.242, -5.513, 20.549], [23.54, -4.294, 20.549], [21.242, -7.95, 20.549], [23.54, -6.731, 20.549], [25.838, -5.513, 20.549], [25.838, -7.95, 20.549], [17.413, -4.294, 22.605], [17.413, -6.731, 22.605], [19.71, -5.513, 22.605], [22.008, -4.294, 22.605], [19.71, -7.95, 22.605], [22.008, -6.731, 22.605], [24.306, -5.513, 22.605], [26.603, -4.294, 22.605], [24.306, -7.95, 22.605], [26.603, -6.731, 22.605], [15.115, -5.513, 22.605], [15.115, -7.95, 22.605]]}, "work_of_adhesion_is_capped": "The calculated work to part is larger than the metal's own work of cohesion, so the work of adhesion is the latter. The work to part is the interface's, and a margin of under about 0.1 J/m² doesn't settle which would break first.", "notes_on_the_results": {"warnings": ["The first layer's atoms have moved sideways against one another by 0.7 Å in rms, so that layer has turned or rearranged under the rest of the film, and the results are for that structure. In PET-MAD this placing takes 3.67 J/m² to part, against a median of 3.67 for all 16."]}, "run_times": ["search of a film's placings with PET-MAD (96 atoms): 95 s on 16 vCPUs (AMD EPYC).", "r²SCAN+rVV10 relaxation of a slab, 6 runs (48 to 96 atoms): 30 to 977 s each on 16 vCPUs (AMD EPYC, Intel Xeon)."]}